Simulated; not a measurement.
{"formula": "La4Se7S", "space_group": "P1", "property": "spin–orbit splittings at the band edges", "method": {"name": "r²SCAN with spin–orbit coupling", "program": "dft", "known_error": "In our tests on 11 semiconductors with no atom heavier than tellurium, r²SCAN's split-off energies were typically 5% under the measured ones (in Carrier and Wei, arXiv:cond-mat/0403409), while its gaps are usually too narrow, and its spin splittings have had only one test against measurement (Sakano et al., arXiv:1205.3005)."}, "notes": ["The bands, and so the gap, were made self-consistent with spin–orbit coupling, with no atom moved.", "Coordinates of k are in the reciprocal axes of the conventional cell."], "caution": "The crystal's structure or ground state is in some doubt; see the notes after the results.", "structure": {"cell": {"a": 4.236, "b": 8.482, "c": 8.53, "alpha": 89.85, "beta": 89.99, "gamma": 89.98}, "sites": [["La", "1a", 0, 0, 0], ["La", "1a", 0.0504, 0.5001, 0.9901], ["La", "1a", 0.4929, 0.2509, 0.5527], ["La", "1a", 0.5628, 0.7401, 0.5527], ["Se", "1a", 0.0188, 0.9987, 0.6403], ["Se", "1a", 0.1042, 0.7542, 0.2766], ["Se", "1a", 0.459, 0.9887, 0.2742], ["Se", "1a", 0.5191, 0.2483, 0.9088], ["Se", "1a", 0.5349, 0.7473, 0.9086], ["Se", "1a", 0.5988, 0.49, 0.2709], ["Se", "1a", 0.9531, 0.2584, 0.277], ["S", "1a", 0.0377, 0.499, 0.6393]], "relaxed_in": "r²SCAN+rVV10", "starting_structure": "a calculated one from the Materials Project"}, "values": {"r²SCAN_gap_without_the_coupling_eV": 0.36, "r²SCAN_gap_with_the_coupling_eV": 0.35, "valence_top_at": "zone-boundary point k = (0.5, 0.5, 0.5)", "conduction_bottom_at": "Γ", "valence_spin_splitting_meV": 0, "valence_spin_splitting_coefficient_α_eV_Å": 0.06, "conduction_spin_splitting_meV": 0, "conduction_spin_splitting_coefficient_α_eV_Å": "under 0.05"}, "ground_state": {"method": "r²SCAN+rVV10", "program": "dft", "energy_above_hull_meV_per_atom": 4, "magnetic_order": "none"}, "notes_on_the_results": {"notes": ["Without the coupling, neither edge is a threefold level that lies clear of the other bands, so no split-off energy is given.", "Spins at the valence edge: the band's two branches lie within 1 meV of each other. Near the zone-boundary point k = (0.5, 0.5, 0.5) they part by 2αk, with a linear coefficient α of 0.06 eV Å roughly along [1 −3 0] and next to nothing across it. The spins keep mostly to one axis, roughly along [1 0 0]. Their component along it makes up 99% of their squared length, with each direction of k weighted by its splitting squared. Rashba's pattern makes up 53% of the spins' squared length, with the same weights.", "Spins at the conduction edge: the band's two branches lie within 1 meV of each other. Near Γ they have no splitting that is linear in k, or one with a coefficient under 0.05 eV Å. The fit gives about 0.006, which is too small to be resolved here.", "The remaining notes are on the crystal's structure and ground state.", "In r²SCAN+rVV10, a gap as narrow as this crystal's is often half the real one, or less."]}, "run_times": {"this_property": ["r²SCAN single point (12 atoms, 32 k-points): 3 s on one H100 GPU.", "r²SCAN single point (12 atoms, 126 k-points): 38 s on 4 vCPUs (Intel Xeon Gold 6455B).", "r²SCAN single point with band energies, 2 runs (12 atoms, 72 k-points): 3 s (bands at 8 k-points) and 4 s (bands at 249 k-points) on one H100 GPU.", "r²SCAN single point with band energies, 2 runs (12 atoms, 72 k-points): 70 s (bands at 15 k-points) and 71 s (bands at 32 k-points) on 4 vCPUs (Intel Xeon).", "r²SCAN+SOC single point with band energies (12 atoms, 60 k-points, with a search for the band edges over many further k-points): 1.9 min on 16 vCPUs (AMD EPYC).", "Together these used 43 vCPU-minutes and 10 s of an H100."]}}